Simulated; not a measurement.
{"formula": "BaZnSn3", "space_group": "I4mm", "property": "relaxed structure and formation energy", "method": {"name": "r²SCAN", "program": "dft", "known_error": "On alloys and other crystals with few anions or none in our tests, it missed measured formation enthalpies by 0.05 eV per atom and volumes by 1.5% on average. Its competing phases and elements may have used any of our builds. Put on one zero, their energies agreed within 0.13 meV per atom in nine of ten, but about one magnetic run in fifty ended in another state."}, "notes": ["A learned potential took the relaxation's first steps, and DFT finished it. No distortion of lower symmetry was looked for, except any that an order of spins or orbitals brings, so the crystal may be unstable against one.", "The values with spin–orbit coupling rest on a further run, with no atom moved. All the others leave it out.", "The hull is built from a list of measured and predicted phases of these elements, in the same method. Most of those were relaxed by a learned potential and then loosely by DFT, which in a few left the potential's cell as it was.", "The states at the Fermi level are averaged over about 0.1 eV.", "A label such as Sn1 counts that element's sites, in the structure's order.", "The formation energy is relative to bcc Ba, hcp Zn and grey Sn.", "Our list of phases has no other structure of this formula, so none was compared.", "r²SCAN puts grey tin, the reference for Sn, about 0.1 eV per atom too far below white tin, the metal (against the real difference in Mehl et al., arXiv:2010.07168). So a metal's formation energy can be about 0.1 eV too high for each Sn atom, as our fit to measured intermetallics also finds, with a wide scatter. That changes its energy above the hull only where elemental Sn is a competing phase."], "structure": {"cell": {"a": 5.164, "c": 10.76}, "sites": [["Ba", "2a", 0, 0, 0], ["Zn", "2a", 0, 0, 0.3568], ["Sn", "2a", 0, 0, 0.6068], ["Sn", "4b", 0, 0.5, 0.2518]], "relaxed_in": "r²SCAN", "before_relaxation": {"source": "a calculated one from the Alexandria database", "space_group": "I4mm", "cell": {"a": 5.205, "c": 10.851}, "sites": [["Ba", "2a", 0, 0, 0], ["Zn", "2a", 0, 0, 0.3573], ["Sn", "2a", 0, 0, 0.6068], ["Sn", "4b", 0, 0.5, 0.2512]]}}, "values": {"formation_energy_eV_per_atom": -0.399, "energy_above_hull_meV_per_atom": 43, "cohesive_energy_eV_per_atom": 3.06, "band_gap_eV": 0.0, "states_at_fermi_level_per_eV_per_atom": 0.35, "unenhanced_sommerfeld_coefficient_mJ_per_K2_per_mol_of_atoms": 0.82, "density_g_per_cm3": 6.47, "volume_Å3_per_atom": 28.69, "magnetic_order": "none", "formation_energy_with_spin_orbit_eV_per_atom": -0.4, "band_gap_with_spin_orbit_eV": 0.0, "states_at_fermi_level_with_spin_orbit_per_eV_per_atom": 0.34, "dimensions_of_bonding": 3, "is_polar": true, "nearest_neighbours_Å": {"Zn–Sn": 2.69, "Ba–Sn": 3.71}, "neighbours": {"Ba": "12 Sn (4 at 3.71, 4 at 3.74 and 4 at 3.83 Å) and 5 Zn (1 at 3.84 and 4 at 3.96 Å) [1 more Sn at 4.23 Å]", "Zn": "5 Sn (1 at 2.69 and 4 at 2.82 Å) and 5 Ba (1 at 3.84 and 4 at 3.96 Å)", "Sn1": "1 Zn at 2.69 Å, 4 Sn at 3.02 Å and 4 Ba at 3.83 Å [1 more Ba at 4.23 Å]", "Sn2": "2 Zn at 2.82 Å, 2 Sn at 3.02 Å and 4 Ba (2 at 3.71 and 2 at 3.74 Å) [4 more Sn at 3.65 Å]"}, "lowest_mixture_of_other_formulas": [{"formula": "BaZn2Sn2", "space_group": "P4/nmm", "share_of_atoms": 0.5, "formation_energy_eV_per_atom": -0.467, "structure_is_from": "the Materials Project"}, {"formula": "BaSn2", "space_group": "P-3m1", "share_of_atoms": 0.3, "formation_energy_eV_per_atom": -0.696, "structure_is_from": "the Materials Project"}, {"formula": "Sn", "share_of_atoms": 0.2}], "energy_above_that_mixture_meV_per_atom": 43}, "notes_on_the_results": {"notes": ["The relaxed crystal is itself among the listed phases, one from Alexandria.", "No moments survive from a start with parallel spins."]}, "run_times": {"relaxation_and_ground_state": ["The learned potential PET-MAD, first guess at the structure, which DFT may not use (5 atoms): 9 s on 4 vCPUs (Intel Xeon).", "r²SCAN single point, 4 runs (5 atoms): from 3 s (245 k-points, light settings) to 12 s (245 k-points, spin-polarised, light settings) on 4 vCPUs, summing to 33 s.", "r²SCAN relaxation (5 atoms, 245 k-points, 5 steps): 7 s on 16 vCPUs (Intel Xeon).", "r²SCAN single point with band energies (5 atoms, 400 k-points, bands at 153 k-points): 29 s on 4 vCPUs (Intel Xeon 6975P-C).", "r²SCAN single point with density of states (5 atoms, 147 k-points, 1,176-point k-mesh for the density of states): 11 s on 4 vCPUs (Intel Xeon 6975P-C).", "r²SCAN+SOC single point with density of states (5 atoms, 147 k-points, 1,176-point k-mesh for the density of states): 30 s on 4 vCPUs (Intel Xeon 6975P-C).", "Together these used 9.3 vCPU-minutes."]}}